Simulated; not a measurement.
{"title": "A matched pair for the selective deposition of Mo: MoO₂Cl₂, with hexyne as the inhibitor, on Cu(111) and on HfO₂", "precursor": "MoO₂Cl₂ [dichlorodioxomolybdenum]", "inhibitor": "hexyne [3-hexyne]", "co-reactant": "H₂ [hydrogen]", "series": ["Selective deposition: MoO₂Cl₂ [dichlorodioxomolybdenum], after hexyne [3-hexyne], on two surfaces. The first is each member in turn, and the second is amorphous HfO₂ with 6.7 OH per nm²", "Selective deposition: each precursor, after hexyne [3-hexyne], on two surfaces. The first is bare Cu(111), and the second is amorphous HfO₂ with 6.7 OH per nm²", "Selective deposition: MoO₂Cl₂ [dichlorodioxomolybdenum], after each inhibitor, on two surfaces. The first is bare Cu(111), and the second is amorphous HfO₂ with 6.7 OH per nm²"], "method": "Plane-wave PAW DFT, on periodic slabs. Learned potentials quenched any glass and proposed the poses and paths, and r²SCAN+rVV10 refined the lowest, so it gives the structures, bond lengths and charges. The other functionals' energies are single points on those structures, with hybrids only where the slab has a gap. A lower pose or path may exist, and only a few sorts of first reaction were searched. On a layer those were up to three sorts at what is left of the surface, and one attack on the inhibitor.", "known_errors": "Such calculations failed our test of whether they predict a measured selectivity. A kinetic rule, which we fixed beforehand, turned their energies into a call of growth on one surface, on the other, or with no selectivity. It was right for 22 of 50 published cases (44%), where always saying “no selectivity” is right for 25. Of the 25 selective cases it got 6 and had 3 backwards, and it called 9 of the other 25 selective. Where all the functionals agreed it was right for 19 of 38. On 24 further cases it got 11, as does that same guess. This tests the slabs, the energies and that rule together, and says nothing of any one energy's accuracy. The simpler comparisons of rates that are given here weren't tested themselves, and neither they nor the methods' agreement should be read as a forecast of whether or where a film grows. Each surface is one small, ideal patch, which is taken to stay as it is. A rate is that of the most reactive site that was found, however scarce, so a face with few such sites can seem as reactive as one with many. Steps, grain boundaries, dirt, later reactions, the precursor's decomposition in the gas and the growth of nuclei are left out, so a ratio of first steps' rates isn't a film's selectivity. This method's transition states missed our check against measurements: r²SCAN+rVV10 put 18 of 19, mostly of small molecules on silicon and metals, lower against the gas than experiments do, and was off by 0.38 eV on average (76% of their mean size, or 3.7 decades in a rate at 250 °C), and rev-vdW-DF2 by 0.30 eV (59%). A second check judged r²SCAN+rVV10's mean errors by pass marks that we fixed beforehand. Its measurements are mostly of small molecules, and its desorptions mostly of weakly bound ones, near 200 K. The 55 free-energy barriers to desorption from metals were 22% off, mostly too high, which passes, but is no better than guessing one value for all (rev-vdW-DF2 was 30% off, mostly too low, and misses). Without Au and Ag r²SCAN+rVV10's error is 32%, which would miss. The 31 on bare oxides and graphite were 18% off, which passes (rev-vdW-DF2 was 29% off, and misses). The 20 prefactors of desorption were 1.5 decades off, mostly too high, which only just passes, but is no better than guessing one value for all. The 16 free-energy barriers to a first reaction on metals were 26% off, mostly too low, which misses (rev-vdW-DF2 was 26% off, mostly too low, and misses). The 14 free-energy barriers to a layer's decomposition on metals were 51% off, mostly too high, which misses, and is no better than guessing one value for all (rev-vdW-DF2 was 50% off, and misses). The worst was four times too high, in a perfect layer that left its fragments no free site, and 3 more layers gave no value. The 10 chances that a precursor reacts at a collision were 4.2 decades off, too high in 8, which misses, and is no better than guessing one value for all (rev-vdW-DF2 was 4.0 decades off, too high in 8, and misses). About half of those references are our estimates from the dose that saturates a face, whereas the calculation is for its best site. The 12 chances that H₂ or CH₄ reacts at a collision with a metal were 1.6 decades off, too high in 12, which passes (rev-vdW-DF2 was 1.0 decades off, too high in 10, and passes). The 43 full layers' densities were 27% off, which misses. On metals the outcome was right for 42 of 43 molecules that react on heating, and 18 of 27 that leave whole, which misses. Another 5 of its slowest cases hadn't ended. No rate was checked for a precursor of Mo, Ru or Hf, on a native oxide, or for any precursor on a layer.", "definitions": "Energies are electronic ones, in eV, with no zero-point term. A binding energy, a top and a reaction energy count from the surface and the molecule apart, and are negative where they lie lower. A reaction's top is its highest saddle, or what stands in for one, and its products may lie higher still. Its barrier is that top above the whole molecule's bound state, as it's given. No barrier was searched between that state and the gas or a path's start, so the desorption barrier is taken as the binding's size. A reaction's values are those of the site where its path was followed, and its product may lie lower at another. A table of the fastest reaction's rates takes each method's own fastest at each temperature. But on a layer each reaction's way in from the gas was followed too, and gives the top where it's the harder step. A layer's loss counts from the intact layer, with any co-reactant apart. It's that of one of the better-held molecules, so a weaker one may go sooner, and the last ones later. A method that has no value for it is given r²SCAN+rVV10's in the fates. Those and the uptakes are a freshly dosed layer's, before any co-reactant. A star marks what is bound to the surface, and ·H a molecule or ligand that has taken up a hydrogen.", "rates": {"about": "Rates are by transition-state theory, from each named method's energies on r²SCAN+rVV10's structures, with a value for each temperature. The spread is the range of the methods' logarithms. rev-vdW-DF2 and optB88-vdW are close kin, so their agreement shows little. Gases are ideal, with their translation, rigid rotation, symmetry number and spin. Calculated vibrations are r²SCAN+rVV10's harmonic ones, of the whole molecule and of the surface's light atoms that it engages. A small imaginary one counts as real, and any under 50 cm⁻¹ is raised to that. Vibrations from the clean face are r²SCAN+rVV10's harmonic ones for the same sort of state without the inhibitor, so they leave out any entropy that crowding takes. Estimated vibrations come from a rule of ours, which turns a gas's rigid motions into soft vibrations and is fitted to calculated ones, so their prefactors are only typical ones. On 919 calculated states, most of them outside that fit, it misses the free energy's thermal part by 12% on average (about 13-fold in a rate at 280 °C), and by far more with bulky ligands, so it's shifted to match a like calculated state where there is one. Every site is taken to cover 0.2 nm², to match the calculated one, to ignore its neighbours and to trap each molecule that strikes it while it's empty. Desorption follows from that by detailed balance. “At once” marks a constant over kT/h, about 10¹³ s⁻¹, where this theory fails and no spread is given. A reaction's rate is how fast an unreacted site is converted for good, if that were its only reaction. A product can fall back until its by-product leaves, or until a further step uses it up, which is assumed to take a second. Only the time that a site spends unreacted is counted, so a rate can exceed that step's. A reaction with no barrier, whose product lies below the bound molecule, is taken straight from the gas, with no wait as that molecule, so its rate is an upper limit. A layer's group that leaves as a molecule counts as lost only once it's in the gas. An H atom that splits off an arriving molecule on a metal is assumed not to return. The rate includes the wait for a molecule, so it can't exceed the collisions, and methods that all reach that limit may still differ on the barrier. Tunnelling, other conformers and a weakly bound molecule's free gliding are left out, so the spread isn't the whole error. These are single steps on an ideal face, and not rates of growth.", "celsius": [250, 400, 550], "pressures_Pa": {"precursor": 10, "inhibitor": 100, "co-reactant": 100}}, "surfaces": {"Cu(111)": {"is": "bare Cu(111)", "work_function_eV": {"r²SCAN+rVV10": 4.93}}, "HfO₂": {"is": "amorphous HfO₂ with 6.7 OH per nm²", "note": "This is one patch of 1.2 nm² of one glass, whose sites differ from each other and from other patches'.", "slab's_band_edges_from_the_vacuum_eV": {"r²SCAN+rVV10": {"highest_filled": -5.69, "lowest_empty": -1.4}, "HSE06-D3(BJ)": {"highest_filled": -6.39, "lowest_empty": -1.07}}}}, "precursor_on_the_clean_surfaces": {"Cu(111)": {"cell": "0.88 nm², 64 atoms before the gas, 4×4 k-points and 540 eV", "whole_molecule": {"held_by": "3 bonds between its Mo and the face's Cu, 2 bonds between its O and the face's Cu and 3 bonds between its Cl and the face's Cu", "shortest_distances_Å": {"its Mo to the face's Cu": 2.62, "its O to the face's Cu": 2.05, "its Cl to the face's Cu": 2.49}, "its_most_stretched_bond": "Mo–Cl, by 16%", "bader_charge_of_the_bound_molecule_e": -0.77, "binding_energy_eV": {"r²SCAN+rVV10": -1.45, "rev-vdW-DF2": -0.88, "optB88-vdW": -0.93, "spread": "0.57 eV (39%)"}, "vibrations": "calculated", "desorption": {"log10_prefactor_per_second_at_400_C": 16.4, "log10_rate_constant_per_second": {"r²SCAN+rVV10": [3.7, 6.5, 8.3], "rev-vdW-DF2": [9.2, 10.8, 11.8], "optB88-vdW": [8.7, 10.4, 11.5], "spread": [5.5, 4.3, 3.5]}}}, "fastest_reaction_by_r²SCAN+rVV10_at_400_C": {"equation": "MoO₂Cl₂ → MoO₂Cl* + Cl* (one of its paths)", "doubts": ["Some of these results are doubtful; see the notes after them."], "sort": "a reaction in which its Mo–Cl bond parts", "lengths_at_its_top_Å": {"Mo–Cl, parting": 3.19}, "bader_charge_of_the_gas's_atoms_at_its_end_e": -0.9, "reaction_energy_eV": {"r²SCAN+rVV10": -1.91, "rev-vdW-DF2": -1.23, "optB88-vdW": -1.27, "spread": "0.68 eV (36%)"}, "vibrations": "calculated", "log10_prefactor_per_second_at_400_C": 12.2, "notes_on_the_results": {"doubts": ["By r²SCAN+rVV10 at 400 °C its product mostly falls back, so its rate rests on the assumed further step, and would be higher if that is quicker, as when its parts move apart on the metal or one of them desorbs.", "Its reaction energy is that of a lower form of the product, to which no way was calculated."]}}, "other_reactions": [{"equation": "MoO₂Cl₂ → MoO₂Cl* + Cl* (one of its paths)", "doubts": ["Some of these results are doubtful; see the notes after them."], "r²SCAN+rVV10": {"reaction_energy_eV": -1.89}, "notes_on_the_results": {"doubts": ["At 400 °C its product mostly falls back.", "Its reaction energy is that of a lower form of the product, to which no way was calculated."]}}]}, "HfO₂": {"cell": "1.19 nm², 105 atoms before the gas, 1×1 k-points and 540 eV", "doubts": ["Some of these results are doubtful; see the notes after them."], "whole_molecule": {"held_by": "2 bonds between its Mo and the face's O, 1 bond between its O and the face's Hf, 1 hydrogen bond between its Cl and the face's H and 1 hydrogen bond between its O and the face's H", "shortest_distances_Å": {"its Mo to the face's O": 2.07, "its O to the face's Hf": 2.21, "its Cl to the face's H": 2.14}, "its_most_stretched_bond": "Mo–Cl, by 9%", "bader_charge_of_the_bound_molecule_e": -0.22, "binding_energy_eV": {"r²SCAN+rVV10": -1.92, "rev-vdW-DF2": -1.5, "optB88-vdW": -1.7, "HSE06-D3(BJ)": -1.88, "ωB97M-V": -1.86, "spread": "0.42 eV (22%)"}, "vibrations": "calculated", "desorption": {"log10_prefactor_per_second_at_400_C": 18.1, "log10_rate_constant_per_second": {"r²SCAN+rVV10": [0.8, 4.7, 7.1], "rev-vdW-DF2": [4.8, 7.8, 9.7], "optB88-vdW": [3.0, 6.4, 8.5], "HSE06-D3(BJ)": [1.3, 5.0, 7.4], "ωB97M-V": [1.4, 5.1, 7.5], "spread": [4.0, 3.1, 2.6]}}}, "fastest_reaction_by_r²SCAN+rVV10_at_400_C": {"equation": "O–H* + MoO₂Cl₂ → O–MoO₂Cl* + HCl", "doubts": ["Some of these results are doubtful; see the notes after them."], "sort": "exchange of its Cl with the face's O–H", "lengths_at_its_top_Å": {"O–H, parting": 1.37, "H–Cl, forming": 1.44, "Mo–O, forming": 1.89}, "reaction_energy_with_the_by_product_in_the_gas_eV": {"r²SCAN+rVV10": -1.02, "rev-vdW-DF2": -0.77, "optB88-vdW": -0.89, "HSE06-D3(BJ)": -1.1, "ωB97M-V": -1.01, "spread": "0.33 eV (32%)"}, "the_same_with_the_product_settled_to_a_lower_form_which_the_rates_do_not_use_eV": {"r²SCAN+rVV10": -1.22, "rev-vdW-DF2": -0.93, "optB88-vdW": -1.05, "HSE06-D3(BJ)": -1.31, "ωB97M-V": -1.21, "spread": "0.38 eV (31%)"}, "desorption_barrier_of_the_by_product_eV": {"r²SCAN+rVV10": 0.36, "rev-vdW-DF2": 0.33, "optB88-vdW": 0.36, "HSE06-D3(BJ)": 0.38, "ωB97M-V": 0.28, "spread": "0.10 eV (28%)"}, "vibrations": "calculated", "log10_prefactor_per_second_at_400_C": 12.4, "notes_on_the_results": {"doubts": ["An approximate top stands in for its transition state, so its rate is rough.", "Its top is a saddle that a separate search of ours found, and wasn't converged again here."]}}, "other_reactions": [{"equation": "MoO₂Cl₂ → MoO₂Cl* + Cl*", "doubts": ["Some of these results are doubtful; see the notes after them."], "r²SCAN+rVV10": {"reaction_energy_eV": -1.87}, "notes_on_the_results": {"doubts": ["At 400 °C its product mostly falls back.", "One of its bonds parts where no saddle was located, so its saddle is that of another stage.", "Its saddle is very loose, or another motion's."]}}, {"equation": "O–H* + MoO₂Cl₂ → O–MoOCl₂(OH)*", "doubts": ["Some of these results are doubtful; see the notes after them."], "r²SCAN+rVV10": {"reaction_energy_eV": -1.96}, "notes_on_the_results": {"doubts": ["At 400 °C its product mostly falls back.", "Its reaction energy is that of a lower form of the product, to which no way was calculated."]}}], "notes_on_the_results": {"doubts": ["D3's coefficients for Mo switch near these structures, by a step of about 0.09 eV for each such atom, so HSE06-D3(BJ)'s values are less sure."]}}}, "inhibitor_on_the_clean_surfaces": {"Cu(111)": {"cell": "0.88 nm², 64 atoms before the gas, 4×4 k-points and 510 eV", "whole_molecule": {"held_by": "6 bonds between its C and the face's Cu", "shortest_distances_Å": {"its C to the face's Cu": 2.06}, "its_most_stretched_bond": "C–C, by 14%", "bader_charge_of_the_bound_molecule_e": -0.64, "binding_energy_eV": {"r²SCAN+rVV10": -1.9, "rev-vdW-DF2": -1.41, "optB88-vdW": -1.36, "spread": "0.54 eV (28%)"}, "vibrations": "calculated", "desorption": {"log10_prefactor_per_second_at_400_C": 18.4, "log10_rate_constant_per_second": {"r²SCAN+rVV10": [0.7, 4.7, 7.2], "rev-vdW-DF2": [5.4, 8.4, 10.2], "optB88-vdW": [6.0, 8.8, 10.5], "spread": [5.3, 4.1, 3.3]}}}, "fastest_reaction_by_r²SCAN+rVV10_at_400_C": {"equation": "hexyne → C₆H₉* + H*, by C–H scission", "doubts": ["Some of these results are doubtful; see the notes after them."], "sort": "scission of one of its C–H bonds", "lengths_at_its_top_Å": {"C–H, parting": 1.68}, "bader_charge_of_the_gas's_atoms_at_its_end_e": -0.85, "reaction_energy_eV": {"r²SCAN+rVV10": -1.31, "rev-vdW-DF2": -0.74, "optB88-vdW": -0.63, "spread": "0.68 eV (52%)"}, "vibrations": "calculated", "log10_prefactor_per_second_at_400_C": 13.8, "notes_on_the_results": {"doubts": ["By r²SCAN+rVV10 at 400 °C its H could return within a second, so its rate holds only if that H is carried off.", "Its reaction energy is that of a lower form of the product, to which no way was calculated."]}}}, "HfO₂": {"cell": "1.19 nm², 105 atoms before the gas, 1×1 k-points and 540 eV", "whole_molecule": {"held_by": "no bond or hydrogen bond, going by distances", "shortest_distances_Å": {"its C to the face's Hf": 2.91}, "bader_charge_of_the_bound_molecule_e": 0.02, "binding_energy_eV": {"r²SCAN+rVV10": -0.95, "rev-vdW-DF2": -0.77, "optB88-vdW": -1.01, "HSE06-D3(BJ)": -1.05, "ωB97M-V": -1.04, "spread": "0.28 eV (29%)"}, "vibrations": "calculated", "desorption": {"log10_prefactor_per_second_at_400_C": 16.7, "log10_rate_constant_per_second": {"r²SCAN+rVV10": [8.8, 10.6, 11.7], "rev-vdW-DF2": [10.6, 12.0, 12.8], "optB88-vdW": [8.3, 10.2, 11.3], "HSE06-D3(BJ)": [7.9, 9.9, 11.1], "ωB97M-V": [8.0, 10.0, 11.2], "spread": [2.7, 2.1, 1.7]}}}, "fastest_reaction_by_r²SCAN+rVV10_at_400_C": {"equation": "O–H* + hexyne → O–(hexyne·H)*", "doubts": ["Some of these results are doubtful; see the notes after them."], "sort": "addition of the face's O–H across its C≡C bond", "lengths_at_its_top_Å": {"O–H, parting": 0.99, "O–H, forming": 1.73, "O–C, forming": 2.08}, "bader_charge_of_the_gas's_atoms_at_its_end_e": 0.55, "reaction_energy_eV": {"r²SCAN+rVV10": -1.93, "rev-vdW-DF2": -1.78, "optB88-vdW": -1.92, "HSE06-D3(BJ)": -2.05, "ωB97M-V": -1.83, "spread": "0.27 eV (14%)"}, "vibrations": "calculated", "log10_prefactor_per_second_at_400_C": 10.8, "notes_on_the_results": {"doubts": ["Its top is that of an earlier step, on the one way that DFT traced back from its path's start, and another way might be lower."]}}}}, "inhibitor_layers": {"Cu(111)": {"form": "a layer of C₆H₉ from hexyne, held by C–Cu bonds (hexyne → C₆H₉* + ½ H₂)", "molecules_in_the_cell": 4, "molecules_per_nm2": 2.7, "height_Å": 4.5, "bonds_to_the_face": {"C–Cu": {"for_each_molecule": 7.0, "mean_Å": 2.12}}, "share_of_the_face_hidden_from_above": 0.88, "widest_opening_from_above_Å": 2.2, "widest_opening_with_one_missing_Å": 3.4, "energy_of_adding_the_first_eV": {"r²SCAN+rVV10": -0.95, "rev-vdW-DF2": -0.55, "optB88-vdW": -0.5, "spread": "0.45 eV (47%)"}}, "HfO₂": {"no_layer": "No layer was built, since by r²SCAN+rVV10 the whole molecule leaves within a second even at 100 °C, and no reaction that was found would leave a lasting product within an hour at 1 kPa and up to 400 °C."}}, "precursor_on_a_full_layer": {"Cu(111)": {"not_searched": ["No attack on the inhibitor was searched, since none of the usual sorts suits it and this precursor."], "whole_molecule": "No adsorbed state in which it stays whole is given.", "fastest_reaction_by_r²SCAN+rVV10_at_400_C": {"equation": "MoO₂Cl₂ → MoO₂Cl* + Cl*", "doubts": ["Some of these results are doubtful; see the notes after them."], "sort": "scission of its Mo–Cl bond", "lengths_at_its_top_Å": {"Mo–Cl, parting": 3.31}, "reaction_energy_eV": {"r²SCAN+rVV10": -2.06, "rev-vdW-DF2": -1.57, "optB88-vdW": -1.85, "spread": "0.49 eV (24%)"}, "vibrations": "from the clean face and estimated", "notes_on_the_results": {"doubts": ["By r²SCAN+rVV10 at 400 °C its product mostly falls back, so its rate rests on the assumed further step, and would be higher if that is quicker.", "Its product is a lower form that another search met, perhaps at another place, and no path to that form was searched."]}}, "notes_on_the_results": {"doubts": ["No sound bound state of the whole precursor was found."]}}}, "precursor_on_a_layer_with_one_molecule_missing": {"Cu(111)": {"not_searched": ["No further reaction was searched, since in the learned potential the precursor reacts freely with the face itself."], "whole_molecule": {"held_by": "bonding of its Mo to the face's Cu, bonding of its Cl to the face's Cu and bonding of its O to the face's Cu", "shortest_distances_Å": {"its Cl to the face's Cu": 2.44, "its Mo to the face's Cu": 2.69}, "height_of_its_Mo_above_the_undisturbed_layer's_highest_heavy_atom_Å": -1.1, "bader_charge_of_the_bound_molecule_e": -1.01, "binding_energy_eV": {"r²SCAN+rVV10": -1.71, "rev-vdW-DF2": -1.18, "optB88-vdW": -1.34, "spread": "0.53 eV (31%)"}, "vibrations": "estimated", "desorption": {"log10_prefactor_per_second_at_400_C": 17.4, "log10_rate_constant_per_second": {"r²SCAN+rVV10": [1.6, 5.2, 7.4], "rev-vdW-DF2": [6.7, 9.1, 10.6], "optB88-vdW": [5.2, 8.0, 9.7], "spread": [5.1, 3.9, 3.2]}}}, "other_reactions": [{"equation": "MoO₂Cl₂ → its products* (Mo–Cl parted)", "doubts": ["Some of these results are doubtful; see the notes after them."], "r²SCAN+rVV10": {"reaction_energy_eV": -1.87}, "notes_on_the_results": {"doubts": ["No barrier was found.", "At 400 °C its product mostly falls back.", "That nothing hinders its way from the gas is the learned potential's finding alone."]}}]}}, "comparison": {"about": "These are calculated steps on ideal slabs, and no forecast of whether or where a film grows, even where the methods agree. A rule that we built on such steps called 22 of 50 published cases of selective deposition rightly (44%), where always saying “no selectivity” gets 25. What follows comes from the same states as the rates above. The precursor's uptake is how often an empty site gains it for at least a second. Where the bound molecule stays that long, every collision is assumed to count, less any that a calculated saddle before that state turns back. Otherwise it's the collisions times the chance of its likeliest reaction that leaves its central atom there. It has a range where a product can fall back or carry that atom off, or where the whole molecule, if it ignored its neighbours, would fill most sites but leaves within a second, as the further step that uses that state up takes a second or no time. Where r²SCAN+rVV10 has a by-product leave within that second, its calculated exit is the further step, and gives no range. By our own criterion the inhibitor stays where a lone molecule takes the layer's form within 100 s at 100 Pa, and then can't return to the gas within a second. A form that loses an H to a metal, or an acidic one to a bare metallic nitride's N or a metal's adsorbed O (whose hop to the metal is assumed), stays instead unless it's over 0.2 eV uphill in free energy, with that H adsorbed or gone as H₂ at 0.1 Pa, and always where we lack the H's energy. The layer is then taken to be complete, unless heat removes one of its molecules, or takes one over the top of a scission on a metal (other than a β hydrogen's), within a second, which may only thin it, and the precursor then has no rate. Nor has it where a form that wouldn't last crosses such a top, or loses one of two fragments other than H, sooner than it returns to the gas. Otherwise, where no form stays the surface is taken to be clean, though a few molecules may still break there, and where only another form does, whose layer wasn't calculated, the precursor has no rate. A layer is full by our own cut-off on what a further molecule gains, and a missing molecule's site is as it was before the inhibitor came. Further bonds, cross-links and reactions of a molecule's leftover ligands are left out, and only a few sorts of loss were searched. A form that has given off a by-product is assumed not to return, though on a hydroxylated oxide it might, by taking a neighbouring OH's proton.", "the_inhibitor's_fate": {"Cu(111)": {"note": "These leave out its decomposition, which has no calculated rate.", "r²SCAN+rVV10": ["stays unless it decomposes", "stays unless it decomposes", "stays but may not fill its layer"], "rev-vdW-DF2": ["stays but may not fill its layer", "stays only if its by-product can't return", "doesn't stay"], "optB88-vdW": ["stays only if its by-product can't return", "doesn't stay", "doesn't stay"]}, "HfO₂": {"r²SCAN+rVV10": ["reacts too slowly to stay", "reacts too slowly to stay", "reacts too slowly to stay"], "rev-vdW-DF2": ["reacts too slowly to stay", "reacts too slowly to stay", "reacts too slowly to stay"], "optB88-vdW": ["reacts too slowly to stay", "reacts too slowly to stay", "reacts too slowly to stay"], "HSE06-D3(BJ)": ["reacts too slowly to stay", "reacts too slowly to stay", "reacts too slowly to stay"], "ωB97M-V": ["reacts too slowly to stay", "reacts too slowly to stay", "reacts too slowly to stay"]}}, "log10_of_the_precursor's_uptake_on_Cu(111)_over_that_on_HfO₂": {"without the inhibitor": {"r²SCAN+rVV10": [-0.1, "-3.3 to 0.0", "-5.7 to 0.0"], "rev-vdW-DF2": ["-6.0 to 0.0", "-8.4 to -0.1", "-9.8 to -0.4"], "optB88-vdW": ["-5.7 to 0.0", "-8.2 to -0.1", "-9.7 to -0.3"], "spread": [5.9, 5.1, 4.1]}}, "at_400_C": {"the inhibitor": "By r²SCAN+rVV10, on Cu(111) the inhibitor stays unless it decomposes, and on HfO₂ it reacts too slowly to stay. On Cu(111) the layer's form lasts only if the H that it loses is carried off. On Cu(111) no rate is given for the layer's loss by heat or H₂. By optB88-vdW, on Cu(111) it doesn't stay.", "without the inhibitor": "By r²SCAN+rVV10, on Cu(111) the precursor is taken up by reacting (MoO₂Cl₂ → MoO₂Cl* + Cl* (one of its paths)), at about 10^1 s⁻¹, or at about 10^4 s⁻¹ if that product, which can fall back, is used up at once. On HfO₂ the precursor is taken up by reacting (O–H* + MoO₂Cl₂ → O–MoO₂Cl* + HCl), at very roughly 10^4 s⁻¹. On HfO₂ the top is approximate, so the rate is rough. Its calculated uptake is left undecided between the two by all 3 methods. It's over 1 s⁻¹ on both by r²SCAN+rVV10."}}}